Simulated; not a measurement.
{"material": "amorphous In₅₀Ga₃₁W₁₉ oxide", "nominal_atomic_percent": {"Ga": 11.13, "In": 17.95, "O": 64.09, "W": 6.82}, "how_its_cells_were_made": "The learned potential PET-MAD-S 1.6 cooled 6 melts of about 102 atoms (starting temperature 2900 to 3600 K) at 64 to 80 K/ps, with its pressure corrected to DFT's, to 45% of their starting temperature, and then to 300 K in a few ps. VASP, in r²SCAN+rVV10 without spin, then relaxed each glass's atoms and volume at 0 K. Springs kept the hot anions from pairing. So fast a quench leaves more disorder than a real glass has, and the composition may really crystallise or unmix.", "cells": 6, "density": {"method": "The volume that VASP's r²SCAN+rVV10 gave after the learned potential's quench.", "known_error": "It was 4% from the measured density (root mean square) in 45 oxide glasses and dense films.", "g_per_cm3": 6.41}, "thermal_conductivity": {"method": "Calculated by the harmonic theory of Allen and Feldman, in r²SCAN+rVV10 without spin, by our plane-wave PAW DFT code. That relaxed each cell's atoms again at its volume, to 0.003 eV/Å, and found its force constants by perturbation theory, at 500 eV and Γ. They were interpolated to 4×4×4 wavevectors, with the long-ranged forces of the Born charges. A mode's diffusivity sums its couplings to the others by the heat flux, and we gave that sum's delta function a Gaussian's standard deviation of 0.97 to 1 meV, which is four spacings of the lower half of the modes. The modes have Bose–Einstein statistics, and the structure is frozen at every temperature. Anharmonicity, the long free paths of sound waves, any electrons' heat and a film's interfaces are left out.", "known_error": "It usually reads low, and it failed its check on films. For about 55 bulk oxide glasses at room temperature, it gave a median 0.8 of the measured value, and 0.65 to 1.1 for eight in ten. About a quarter of those were measured as diffusivities, which we multiplied by our own heat capacities. For 19 oxide and nitride films the median was 0.8 too, but that range was 0.5 to 1.6, and it predicted the changes between one laboratory's films no better than assuming none. In–Zn and In–Ga–Zn oxides read 0.45 to 0.75, and no oxide of Hf or Zr could be checked. Other temperatures are nearly unchecked, and the cold values can be much lower still, as Si₃N₄'s was at 100 K.", "numerical_tests": "In tests on three to fourteen oxide cells each, other k-points, a higher cutoff or HSE06 moved the value at 300 K by under 2%. Twice the atoms moved Al₂O₃'s by 2%, and SiO₂'s by −1 ± 8%. VASP's force constants, with our own sum, agreed within 3% in two cells.", "cautions": ["Some of these results are doubtful; see the notes after them."], "at_300_k_w_per_m_k": 0.667, "its_standard_error_over_the_cells": 0.01, "by_cell_at_300_k_w_per_m_k": {"1": 0.628, "2": 0.715, "3": 0.63, "4": 0.671, "5": 0.681, "6": 0.677}, "thermal_diffusivity_at_300_k_mm2_per_s": 0.282, "by_temperature_w_per_m_k": {"100 K": 0.393, "150 K": 0.505, "200 K": 0.579, "250 K": 0.631, "300 K": 0.667, "400 K": 0.712, "500 K": 0.738, "600 K": 0.753}, "notes_on_the_results": {"cautions": ["In cells 1 and 5, some interpolated modes away from Γ are imaginary, and are left out."]}}, "minimum_thermal_conductivity": {"method": "Cahill and Pohl's formula, for comparison, with the speeds of sound from Voigt's averages of VASP's r²SCAN+rVV10 elastic constants. For those a learned potential proposed how the ions follow a strain.", "known_error": "For about 75 oxides and nitrides, the value at 300 K was a median 1.0 times the measured one, and 0.7 to 1.6 for eight in ten. Such cells' Young's moduli average about a fifth under the measured ones, so the speeds are probably a tenth low.", "longitudinal_and_transverse_speeds_km_per_s": [4.45, 2.29], "at_300_k_w_per_m_k": 0.82, "at_high_temperature_w_per_m_k": 0.9}, "thermodynamics": {"method": "Our harmonic sums over the same r²SCAN+rVV10 modes of our DFT code, at constant volume.", "known_error": "They weren't checked against measurements. They leave out anharmonicity, expansion, the glass transition and the configurational entropy.", "heat_capacity_j_per_g_k": {"100 K": 0.169, "150 K": 0.242, "200 K": 0.297, "250 K": 0.339, "300 K": 0.369, "400 K": 0.41, "500 K": 0.434, "600 K": 0.448}, "vibrational_entropy_at_300_k_j_per_k_and_mole_of_atoms": 21.4, "zero_point_energy_mev_per_atom": 67.4}, "vibrations": {"method": "Our sums over the same harmonic r²SCAN+rVV10 modes and Allen–Feldman diffusivities of our DFT code, with the cells pooled. A participation ratio is 1 where all atoms share a mode's energy equally.", "known_error": "They weren't checked against measurements. In four cells of various glasses, VASP's wavenumbers agreed within about 5 cm⁻¹ (root mean square). So small a cell describes the lowest band poorly, and overstates a localised mode's participation ratio.", "columns": ["per cent of the modes", "their mean diffusivity in mm²/s", "per cent of the conductivity at 300 K", "their mean participation ratio at Γ", "per cent of the infrared intensity at Γ, by the Born charges of every cell"], "by_wavenumber_per_cm": {"0 to 100": [11.8, 0.49, 26.8, 0.27, 1.4], "100 to 200": [20.5, 0.35, 32.2, 0.36, 5.6], "200 to 300": [16.6, 0.248, 17.1, 0.39, 11.9], "300 to 400": [12.8, 0.192, 9.2, 0.29, 13.2], "400 to 500": [10.3, 0.163, 5.4, 0.2, 16.6], "500 to 600": [8.9, 0.174, 4.2, 0.16, 17.6], "600 to 700": [8.0, 0.176, 3.1, 0.13, 12.6], "700 to 800": [5.4, 0.123, 1.2, 0.1, 9.2], "800 to 900": [3.4, 0.149, 0.7, 0.08, 9.0], "900 to 1000": [2.2, 0.032, 0.1, 0.04, 2.8], "1000 to 1100": [0.2, 0.019, 0.0, 0.04, 0.1]}}, "dielectric_response": {"method": "Perturbation theory in r²SCAN+rVV10 by our DFT code, on a shifted 2×2×2 mesh, with the ions' part from the harmonic modes at Γ. One soft mode can dominate that part in a cell, so these are medians over every cell.", "known_error": "These weren't themselves checked against measurements. In 356 oxide cells both constants were a median 2% above those of a method in VASP, whose static constant erred by about 25% against measured oxides. That one was 1.6 to 1.8 times too high for five of nine films with much La or Zr, and only 0.4 to 0.6 of the four highest measured constants, those of Nb₂O₅, SrTa₂O₆, LaLuO₃ and a bismuth borate.", "electronic_dielectric_constant": 4.1, "static_dielectric_constant": 15.0, "mean_born_charges_e": {"Ga": 3.01, "In": 3.42, "O": -2.07, "W": 5.51}}, "run_times": ["r²SCAN+rVV10 relaxation, perturbation theory with a field and Allen–Feldman sums in our DFT code, 6 runs (98 to 103 atoms): 608 to 717 s each on 16 vCPUs (AMD EPYC)."]}